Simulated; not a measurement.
{"formula": "Sc2Mg2PdPt2Zn", "space_group": "P-4m2", "property": "relaxed structure and formation energy", "method": {"name": "r²SCAN", "program": "our DFT code", "known_error": "On alloys and other crystals with few anions or none in our tests, it missed measured formation enthalpies by 0.05 eV per atom and volumes by 1.5% on average. Its competing phases and elements may have used any of our builds. Put on one zero, their energies agreed within 0.13 meV per atom in nine of ten, but about one magnetic run in fifty ended in another state."}, "notes": ["A learned potential took the relaxation's first steps, and DFT finished it. No distortion of lower symmetry was looked for, except any that an order of spins or orbitals brings, so the crystal may be unstable against one.", "The values with spin–orbit coupling rest on a further run, with no atom moved. All the others leave it out. In our tests on six compounds, our DFT code and VASP differed by 0.01 eV per atom on average in the coupling's effect on the formation energy.", "The hull is built from a list of measured and predicted phases of these elements, in the same method. Most of those were relaxed by a learned potential and then loosely by DFT, which in a few left the potential's cell as it was.", "In our tests the cohesive energies of 22 transition metals missed by 0.4 eV per atom on average, and a compound carries its elements' errors in proportion.", "The states at the Fermi level are averaged over about 0.1 eV.", "A label such as Pt1 counts that element's sites, in the structure's order.", "Our list of phases has no other structure of this formula, so none was compared."], "values": {"formation_energy_eV_per_atom": -0.882, "energy_above_hull_meV_per_atom": 35, "cohesive_energy_eV_per_atom": 4.43, "band_gap_eV": 0.0, "states_at_fermi_level_per_eV_per_atom": 0.49, "unenhanced_sommerfeld_coefficient_mJ_per_K2_per_mol_of_atoms": 1.16, "density_g_per_cm3": 8.64, "volume_Å3_per_atom": 16.84, "magnetic_order": "none", "formation_energy_with_spin_orbit_eV_per_atom": -0.867, "band_gap_with_spin_orbit_eV": 0.0, "states_at_fermi_level_with_spin_orbit_per_eV_per_atom": 0.49, "dimensions_of_bonding": 3, "is_polar": false, "nearest_neighbours_Å": {"Sc–Pd": 2.78, "Sc–Pt": 2.78, "Mg–Pd": 2.79, "Mg–Pt": 2.79, "Mg–Zn": 2.8}, "neighbours": {"Sc": "2 Pd at 2.78 Å, 4 Pt (2 at 2.78 and 2 at 2.81 Å), 2 Zn at 2.81 Å and 6 Mg (1 at 3.21, 4 at 3.22 and 1 at 3.28 Å)", "Mg": "2 Pd at 2.79 Å, 4 Pt (2 at 2.79 and 2 at 2.80 Å), 2 Zn at 2.80 Å and 6 Sc (1 at 3.21, 4 at 3.22 and 1 at 3.28 Å)", "Pd": "4 Sc at 2.78 Å, 4 Mg at 2.79 Å and 6 Pt (4 at 3.22 and 2 at 3.25 Å)", "Pt1": "4 Sc at 2.78 Å, 4 Mg at 2.79 Å, 4 Pd at 3.22 Å and 2 Zn at 3.25 Å", "Pt2": "4 Mg at 2.80 Å, 4 Sc at 2.81 Å, 4 Zn at 3.22 Å and 2 Pd at 3.25 Å", "Zn": "4 Mg at 2.80 Å, 4 Sc at 2.81 Å and 6 Pt (4 at 3.22 and 2 at 3.25 Å)"}, "lowest_mixture_of_other_formulas": [{"formula": "ScMgPt", "space_group": "Pnma", "share_of_atoms": 0.375, "formation_energy_eV_per_atom": -0.952, "structure_is_from": "our own calculations"}, {"formula": "ScPtZn", "space_group": "Cmcm", "share_of_atoms": 0.375, "formation_energy_eV_per_atom": -1.015, "structure_is_from": "the Materials Project"}, {"formula": "MgPd", "space_group": "Pm-3m", "share_of_atoms": 0.25, "formation_energy_eV_per_atom": -0.717, "structure_is_from": "the Materials Project"}], "energy_above_that_mixture_meV_per_atom": 35}, "structure": {"cell": {"a": 4.555, "c": 6.493}, "sites": [["Sc", "2g", 0, 0.5, 0.2454], ["Mg", "2g", 0, 0.5, 0.7507], ["Pd", "1a", 0, 0, 0], ["Pt", "1b", 0.5, 0.5, 0], ["Pt", "1d", 0, 0, 0.5], ["Zn", "1c", 0.5, 0.5, 0.5]], "relaxed_in": "r²SCAN", "before_relaxation": {"source": "a calculated one from the Open Quantum Materials Database", "space_group": "P-4m2", "cell": {"a": 4.598, "c": 6.505}, "sites": [["Sc", "2g", 0, 0.5, 0.2462], ["Mg", "2g", 0, 0.5, 0.7514], ["Pd", "1a", 0, 0, 0], ["Pt", "1b", 0.5, 0.5, 0], ["Pt", "1d", 0, 0, 0.5], ["Zn", "1c", 0.5, 0.5, 0.5]]}}, "notes_on_the_results": {"notes": ["The formation energy is relative to hcp Sc (ferromagnetic in r²SCAN, unlike the real metal; the moments lower that metal by about 40 meV per Sc atom), hcp Mg, fcc Pd (ferromagnetic in r²SCAN, unlike the real metal; the moments lower that metal by about 10 meV per Pd atom), fcc Pt and hcp Zn.", "No lower state came from starting with parallel or opposed spins."]}, "run_times": {"relaxation_and_ground_state": ["The learned potential PET-MAD, first guess at the structure, which DFT may not use (8 atoms): 9 s on 4 vCPUs (AMD EPYC).", "Our DFT code, r²SCAN single point, 9 runs: from 11 s (8 atoms, 256 k-points, light settings) to 34 s (16 atoms, 128 k-points, spin-polarised, light settings) on 4 vCPUs (AMD EPYC), summing to 3.1 min.", "Our DFT code, r²SCAN single point, 2 runs (16 atoms, 128 k-points, spin-polarised, light settings): 16 to 18 s each on 16 vCPUs (AMD EPYC).", "Our DFT code, r²SCAN relaxation (8 atoms, 256 k-points, 4 steps): 19 s on 4 vCPUs (AMD EPYC).", "Our DFT code, r²SCAN relaxation (8 atoms, 640 k-points, 4 steps): 16 s on 16 vCPUs (AMD EPYC).", "Our DFT code, r²SCAN single point with band energies (8 atoms, 360 k-points, bands at 157 k-points): 24 s on 4 vCPUs (AMD EPYC).", "Our DFT code, r²SCAN single point with density of states (8 atoms, 245 k-points, 1,960-point k-mesh for the density of states): 20 s on 4 vCPUs (AMD EPYC).", "Our DFT code, r²SCAN+SOC single point with density of states (8 atoms, 245 k-points, 1,960-point k-mesh for the density of states): 30 s on 16 vCPUs (AMD EPYC).", "Together these used 38 vCPU-minutes."]}}